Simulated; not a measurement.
{"formula": "Sc2Se2S", "space_group": "Immm", "property": "elastic stiffness", "method": {"name": "r²SCAN, from the stresses under strains of about 1% with the atoms relaxed, at 0 K", "program": "dft", "known_error": "In our tests of r²SCAN on semiconductors and insulators without moments, the bulk modulus was typically 6% from the measured one (167 crystals), and the shear modulus 4%, mostly too high (57)."}, "notes": ["The constants are the independent ones, in Voigt's notation, with x along a and y in the plane of a and b.", "The first three moduli are a polycrystal's, as Hill's means of Reuss's and Voigt's bounds, and they give the sound speeds and the Debye temperature. The hydrostatic bulk modulus is a single crystal's, in the limit of zero pressure. The minimum conductivity is Cahill's estimate of what vibrations alone would carry in the same solid fully disordered, at high temperature, and isn't the crystal's.", "An elastically stable crystal can still have unstable vibrations."], "structure": {"cell": {"a": 3.731, "b": 5.397, "c": 11.519}, "sites": [["Sc", "4i", 0, 0, 0.1571], ["Se", "4j", 0.5, 0, 0.3235], ["S", "2b", 0, 0.5, 0.5]], "relaxed_in": "r²SCAN", "starting_structure": "a calculated one from the Alexandria database"}, "values": {"bulk_modulus_GPa": 56.2, "shear_modulus_GPa": 37.7, "young_modulus_GPa": 92.4, "poisson_ratio": 0.23, "elastically_stable": true, "elastic_constants_GPa": {"C11": 144, "C12": 24.1, "C13": 24.1, "C22": 159, "C23": 24.9, "C33": 78.8, "C44": 22.4, "C55": 40.5, "C66": 34.6}, "density_g_per_cm3": 4.01, "hydrostatic_bulk_modulus_GPa": 53.7, "bulk_modulus_bounds_GPa": [53.7, 58.7], "shear_modulus_bounds_GPa": [35.3, 40.1], "universal_anisotropy_index": 0.77, "bulk_over_shear_modulus": 1.49, "young_moduli_along_x_y_z_GPa": [135, 150, 72.0], "linear_compressibilities_along_x_y_z_per_TPa": [4.61, 4.01, 10.0], "longitudinal_sound_speed_km_per_s": 5.15, "transverse_sound_speed_km_per_s": 3.07, "mean_sound_speed_km_per_s": 3.39, "debye_temperature_K": 354, "minimum_lattice_thermal_conductivity_W_per_m_K": 0.77}, "ground_state": {"method": "r²SCAN", "program": "dft", "energy_above_hull_meV_per_atom": 35, "magnetic_order": "none"}, "notes_on_the_results": {"notes": ["The remaining notes are on the crystal's structure and ground state.", "At its size, the gap in r²SCAN is typically 20 to 40% too narrow, by our tests, and can be under half the real one."]}, "run_times": {"this_property": ["r²SCAN relaxation in a fixed cell for the elastic constants, 7 runs (5 atoms, 480 k-points): from 7 s (2 steps) to 17 s (4 steps) on 16 vCPUs (AMD EPYC), summing to 83 s."]}}